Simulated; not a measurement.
{"formula": "Li2WO3(TeO3)", "space_group": "P2_1/c", "property": "the gap in a hybrid made for molecules, with unscreened exchange at long range", "method": {"name": "a long-range corrected hybrid, starting from the crystal as relaxed in r²SCAN", "program": "dft", "settings": {"hybrid": "CAM-B3LYP"}, "run_in": "CAM-B3LYP", "as_run": ["The DFT code calculated the crystal as relaxed in r²SCAN, with no atom moved, in CAM-B3LYP, which has 19% exact exchange at short range and 65% at long range, with parameters fitted to molecules."], "in_general": "CAM-B3LYP (Yanai et al., 2004) and LC-ωPBE (Vydrov and Scuseria, 2006) lack a crystal's screening. Spin–orbit coupling and zero-point motion are left out. Allowing for those, in our tests CAM-B3LYP's gaps were 1 to 3 eV too wide in semiconductors and main-group oxides, and LC-ωPBE's 4 to 5, reaching 5 and 7 with partly filled d shells. CAM-B3LYP was within about 1 eV in alkali halides and alkaline-earth fluorides. The DFT code gives the levels and the moments. Our own scripts find the band edges, taking levels between the k-mesh's points from a like hybrid of shorter range."}, "notes": ["The DFT code calculated the crystal as relaxed in r²SCAN, with no atom moved, in CAM-B3LYP, which has 19% exact exchange at short range and 65% at long range, with parameters fitted to molecules."], "structure": {"cell": {"a": 5.39, "b": 12.977, "c": 8.507, "beta": 124.83}, "sites": [["Li", "4e", 0.0423, 0.0674, 0.2391], ["Li", "4e", 0.262, 0.1449, 0.0192], ["W", "4e", 0.4756, 0.0926, 0.7567], ["Te", "4e", 0.1805, 0.7041, 0.932], ["O", "4e", 0.1582, 0.0564, 0.7629], ["O", "4e", 0.1928, 0.6924, 0.7092], ["O", "4e", 0.2214, 0.2486, 0.6917], ["O", "4e", 0.3058, 0.0211, 0.1622], ["O", "4e", 0.314, 0.0928, 0.5087], ["O", "4e", 0.3299, 0.6569, 0.4678]], "relaxed_in": "r²SCAN", "starting_structure": "a measured one from the Crystallography Open Database"}, "values": {"band_gap_by_CAM-B3LYP_in_eV": 7.97}, "notes_on_the_results": {"notes": ["Band gap (CAM-B3LYP): 7.97 eV, direct, at Γ. r²SCAN's own gap is 4.02 eV, from Γ to a point near k = (0.02, 0.06, −0.41), and its least direct gap is 4.04 eV. Here k is in the reciprocal axes of the conventional cell."]}, "run_times": {"this_calculation": ["CAM-B3LYP single point (40 atoms, 12 k-points): 92 s on 16 vCPUs (AMD EPYC).", "The DFT code, double-range-separated hybrid single point with band energies (40 atoms, 12 k-points, bands at 7 k-points): 3.2 min on 16 vCPUs (AMD EPYC).", "Together these used 75 vCPU-minutes."]}}